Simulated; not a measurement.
{"formula": "AcOsSi2", "space_group": "P2_1/m", "property": "optical response and colour of a metal", "method": {"name": "r²SCAN", "program": "dft", "known_error": "In our tests on 21 metals, its reflectance near 633 nm missed the measured one by 4 percentage points in the median, but by 19 to 28 in copper, TiN and AuAl₂, and in an earlier test by 38 in VN."}, "notes": ["The spectrum is that of independent particles, without local fields or spin–orbit coupling. The free electrons' damping isn't calculated, but taken as 0.1 eV. The transitions between bands are smeared by 0.1 eV, and their lifetimes, which would smooth peaks and dips, are left out.", "A reflectance is a flat surface's at normal incidence, and the colour is that of its mirror reflection in daylight. They and ε are means over polarisations. The film is free-standing and has that mean ε, and the sunlight is AM1.5G. The sphere is far smaller than the wavelength, and a value for a range is a mean over photon energy.", "The lowest plasmon is taken as the first energy at which ε₁ rises through zero with an ε₂ under 2, or under 5 if that zero is sharp. The strongest peak of energy loss can lie far higher. Over 8 eV ε₁ often grazes zero, so the plasmon can be many eV wide, and another zero could have counted. Its energy hasn't been tested against measurement."], "values": {"unscreened_plasma_energy_of_free_electrons_eV": 3.29, "least_unscreened_plasma_energy_over_polarisations_eV": 2.87, "polarisation_of_plasmon_and_onset": "in the direction in which the crystal conducts best", "lowest_plasmon_eV": 14.71, "interband_onset_eV": null, "reflectance_percent": {"450 nm": 43, "550 nm": 44, "633 nm": 45, "650 nm": 45}, "permittivity_at_633_nm": {"ε1": 6.3, "ε2": 16}, "interband_ε2": {"0.5 eV": 27, "0.75 eV": 24, "1 eV": 19, "1.25 eV": 16, "1.5 eV": 17, "2 eV": 15, "3 eV": 14, "5 eV": 9.7}, "colour_CIELAB": {"L*": 72, "a*": 1, "b*": 1, "C*": 1}, "sunlight_absorbed_by_an_opaque_piece_percent": 53, "daylight_through_a_10_nm_film_percent": 29, "width_of_hyperbolic_range_eV": 0.0, "absorption_of_a_small_sphere_in_water_um2_per_um3": {"400 to 700 nm": 13, "700 to 1350 nm": 6.0}, "mean_interband_ε2_from_800_to_2500_nm": 20}, "structure": {"cell": {"a": 4.6, "b": 4.293, "c": 8.498, "beta": 103.16}, "sites": [["Ac", "2e", 0.0979, 0.25, 0.2024], ["Os", "2e", 0.3775, 0.25, 0.6099], ["Si", "2e", 0.4571, 0.25, 0.9022], ["Si", "2e", 0.8244, 0.25, 0.5024]], "relaxed_in": "r²SCAN", "starting_structure": "a guess, made by putting other elements into another crystal's structure, and relaxing or resizing it with learned potentials"}, "ground_state": {"method": "r²SCAN", "program": "dft", "energy_above_hull_meV_per_atom": 0, "magnetic_order": "none"}, "notes_on_the_results": {"notes": ["The free electrons' plasma energy is 3.29 eV (3.6 at 6° from a, 3.3 along b and 2.9 nearly perpendicular to the ab plane). The plasmon is given for light polarised in the direction in which the crystal conducts best. That polarisation's ε₁ first rises through zero at 0.90 eV, but with an ε₂ of 17 that is too damped to count as a plasmon. The lowest zero that is sharp, or has little loss, is the plasmon at 14.71 eV.", "For light polarised in the direction in which the crystal conducts best, the ε₂ of the transitions between bands is already over 1 at 0.3 eV, the lowest energy that is looked at, so no onset is given. A clear window, in which it stays under 1 just above the plasmon, is looked for only where the plasmon lies under 5 eV.", "At 633 nm, by axis, ε is 3.4 + 21i at 11° from c, 7.2 + 14i at 24° from a and 8.3 + 13i along b. Depending on the polarisation, the reflectance runs from 41 to 52%, a contrast of 11 points.", "The absorption of a small sphere of it in water has no strong, clear peak between 0.5 and 5 eV, but rises to 46 μm² per μm³ by 5 eV. The sphere's plasmon needs ε₁ near −3.5 and a small ε₂.", "From 4.35 eV to 6.67 eV, ε₁ is negative for one polarisation and positive for another, and that is the widest of several such stretches. But to count as hyperbolic it has to be larger in size than ε₂ in both, and no such range is 0.05 eV wide. Within that stretch it comes nearest at 5.28 eV, where ε is −2.4 + 8.9i nearly perpendicular to the ab plane and 3.0 + 11i at 5° from a."]}, "run_times": {"this_property": ["r²SCAN single point with independent-particle optics (8 atoms, 384 k-points, 82 empty bands, k·p interpolation between the k-points): 48 min on 4 vCPUs (Intel Xeon)."]}}